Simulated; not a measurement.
{"formula": "Li4MgGe2S7", "space_group": "Cc", "property": "refractive index and optical absorption", "method": {"name": "r²SCAN by independent particles, moved to HSE06's gap, without excitons, local fields, phonons or spin–orbit coupling", "program": "dft", "known_error": "In our tests on 54 crystals with direct gaps over 1.2 eV, it missed the refractive index measured below the gap by 3% on average, while Abbe numbers were about a quarter too high, and absorption near the edge was often only half the measured."}, "notes": ["The onsets share the error of HSE06's gap. In our tests on 150 semiconductors to which it gave 1 to 4 eV, HSE06 missed the measured gap by 0.3 eV on average, and was up to about 1 eV too narrow in ionic ones.", "Coordinates of k are in the reciprocal axes of the conventional cell.", "The remaining notes are on the crystal's structure and ground state.", "The gap in r²SCAN is typically 20 to 30% too narrow, by our tests."], "values": {"refractive_index_at_long_wavelengths": 2.08, "electronic_permittivity": 4.35, "refractive_index_at_589_nm": 2.16, "refractive_index_at_589_nm_by_polarisation": {"at 24° from c": 2.15, "along b": 2.15, "at 28° from a": 2.17}, "birefringence_at_long_wavelengths": 0.02, "birefringence_at_589_nm": 0.027, "abbe_number": 21, "onset_of_direct_absorption_at_1_per_μm_eV": 4.01, "onset_above_band_gap_eV": 0.17, "onset_of_direct_absorption_at_10_per_μm_eV": 4.32, "direct_absorption_at_589_nm_per_μm": 0, "efficiency_of_an_ideal_solar_cell_0.5_μm_thick_by_direct_absorption_percent": 0.0}, "structure": {"cell": {"a": 16.782, "b": 6.806, "c": 10.123, "beta": 93.76}, "sites": [["Li", "4a", 0, 0.1635, 0], ["Li", "4a", 0.0659, 0.3153, 0.3617], ["Li", "4a", 0.2109, 0.3316, 0.0769], ["Li", "4a", 0.3545, 0.3285, 0.7753], ["Mg", "4a", 0.2815, 0.1378, 0.4216], ["Ge", "4a", 0.1402, 0.1622, 0.703], ["Ge", "4a", 0.4273, 0.1763, 0.1341], ["S", "4a", 0.036, 0.3317, 0.786], ["S", "4a", 0.107, 0.1436, 0.1698], ["S", "4a", 0.1762, 0.3264, 0.5274], ["S", "4a", 0.2363, 0.1948, 0.8629], ["S", "4a", 0.3288, 0.3228, 0.2313], ["S", "4a", 0.3961, 0.1332, 0.5888], ["S", "4a", 0.4551, 0.3344, 0.9571]], "relaxed_in": "r²SCAN", "starting_structure": "a guess, made by putting other elements into another crystal's structure, and relaxing or resizing it with learned potentials"}, "ground_state": {"method": "r²SCAN", "program": "dft", "energy_above_hull_meV_per_atom": 0, "magnetic_order": "none"}, "notes_on_the_results": {"notes": ["Every transition is moved up by 0.70 eV, which makes the least direct gap 3.96 eV, as in HSE06. The band gap in HSE06 is 3.84 eV, and without phonons nothing is absorbed between the two.", "The transition across r²SCAN's least direct gap, at a point near k = (0.33, 0.33, −0.27), is weak: its Kane energy 2|p|²/m is 0.02 eV, as a mean over polarisations. The first transition at that point whose mean Kane energy is 1 eV or more lies 1.71 eV higher.", "Some polarisation reaches 1 per μm at 3.99 eV, and at 4.10 eV all of them do, a spread of 0.11 eV. The first polarisation lies at 20° from a and the last at 15° from c, 88° apart.", "Up to 11 eV, the mean ε₂, smoothed by 0.1 eV, has peaks of 2.8 at 5.0 eV, 7.9 at 7.4 eV and 6.7 at 9.3 eV."]}, "run_times": {"this_property": ["HSE06 single point with band energies (28 atoms, 12 k-points, bands at 6 k-points): 75 s on 16 vCPUs (Intel Xeon).", "r²SCAN single point with independent-particle optics (28 atoms, 30 k-points, 202 bands, k·p interpolation between the k-points): 2.6 min on 4 vCPUs (Intel Xeon).", "r²SCAN single point with independent-particle optics (28 atoms, 30 k-points, 1 k-point for the optics, 51 empty bands): 31 s on 16 vCPUs (Intel Xeon).", "Together these used 39 vCPU-minutes."]}}